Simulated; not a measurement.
{"material": "amorphous SiO₂/largely crystalline HfO₂ with an oxide layer of 75% Ta and 25% Y", "family": "dipole layers between amorphous silica and largely crystalline hafnia", "design": {"dopant": "Ta", "codopant": "Y", "share": 25}, "added_cations_1e14_per_cm2": {"Ta": 5.44, "Y": 1.81}, "method": "Learned potentials made this structure. NEP89 quenched the two films, and PET-MAD relaxed them, and then, with every mass set to 25 u, melted the middle of the stack at 5000 K, held it at 3200 K for 4.5 ps, cooled it to 1400 K in 9 ps and then to 100 K, and relaxed it. r²SCAN at 500 eV (PAW, Γ point, dipole correction) then relaxed it for up to 12 steps, towards 0.12 eV/Å. Atoms tagged 0 stayed where the potentials put them, and those tagged 2 moved as one body. The undoped stacks' and crystalline oxides' values were calculated beforehand in the DFT code, with the same PAW files. A threshold shift is the vacuum step of a blank, which is the same stack with a layer of HfO₂, less this stack's.", "check_against_measurements": "This method missed its check: for six elements, differences between mean shifts were 0.32 V off, where 0.25 was allowed and predicting no change gives 0.44. That supports a large change's direction, and not its size. The other quantities are unchecked. Measured with Y alone, in other stacks: −0.14 V for 0.1 nm of its oxide, and −0.22 V for 0.7 nm (Zheng et al., IEEE Transactions on Electron Devices, 2022).", "limits": "There is no silicon channel, gate metal or fixed charge, and the layer was put at the interface by hand. The potentials have no explicit long-range electrostatics. PET-MAD's energies favour large dipoles more than r²SCAN's do, so it probably exaggerates differences between layers. The slab's free faces can set its gap. The melt's height is fixed by an assumed volume for each oxide, which the added thickness mostly repeats.", "note": "This is one small glass. Its step scatters from glass to glass by 0.6 to 1.2 V, depending on the layer, so only the mean of many is a prediction. A state's shares are as the DFT code divides it among the atoms, and another division would give other shares.", "zero_of_the_shifts": "The blank only adds HfO₂ to HfO₂, which should shift nothing, yet its vacuum step lies 0.26 ± 0.05 V from that of the stack with no layer, for an unknown cause. So the zero of these shifts is unsure by about that much, and those from the blank were mostly more negative than the measured ones. This layer's mean shift is negative from the blank and positive from the stack with no layer, so the calculation doesn't show which way it moves a threshold.", "threshold_shift_of_all_cells_V": {"mean": -0.207, "standard_error": 0.069, "cells": 126, "mean_from_the_stack_with_no_layer": 0.056}, "r2SCAN": {"vacuum_step_hafnia_less_silica_eV": -1.932, "slab_gap_eV": 3.671, "highest_filled_state_shares": {"Si": 0.01, "O": 0.93, "Hf": 0.04, "Ta": 0.0, "Y": 0.01}, "lowest_empty_state_shares": {"Si": 0.01, "O": 0.33, "Hf": 0.08, "Ta": 0.58, "Y": 0.01}, "threshold_shift_V": 0.452, "largest_force_left_eV_per_angstrom": 0.116, "dopants": {"Ta": {"effective_coordination_number": 5.18, "oxygen_bond_angstrom": 1.965, "share_of_its_oxygens_on_Si": 0.19, "share_of_its_oxygens_on_Hf": 0.62}, "Y": {"effective_coordination_number": 4.09, "oxygen_bond_angstrom": 2.192, "share_of_its_oxygens_on_Si": 0.4, "share_of_its_oxygens_on_Hf": 0.4}}, "Si_O_Si_bridges": 44, "oxygens_on_one_Si": 8, "O_O_bonds": 0}, "structure_from_the_learned_potentials": {"cell_angstrom": [10.5, 10.5, 30.0], "elements": "Si O Si O O O O O O Si O O Si O O O Si O O O Si O O O Si O O O O O Si O Si Si Si Si Si Si O O O O O Si Si O O O Si O O Si O Si Si O O Si O Si O O O O Si O O O O O Si O O Hf O O O O O O O O Hf Hf O Hf O O Hf O O O O O O O O O Hf Hf Hf Hf Hf Hf Hf O Hf O O O O O Hf Hf Hf Hf O O O Hf O O O Hf O O O Hf O O O O O Hf Hf O O O O Hf O Hf O O Ta O Ta O Ta O O O O Ta O Ta O O O O O Y O O O O O Y O Ta", "tags": "00101001100001000111111100000101000011100011011011010110011001000110111021122122111211212121211222121211122111121121221122221122221212211212122111111111111111111111111111", "positions_angstrom": [[4.132, 8.754, 6.092], [2.688, 8.373, 5.39], [8.011, 9.048, 13.312], [7.721, 10.191, 6.454], [7.823, 7.621, 12.567], [3.812, 10.216, 6.7], [1.936, 1.716, 6.211], [4.231, 2.268, 10.407], [9.58, 7.03, 16.269], [5.612, 3.394, 6.804], [0.353, 2.418, 8.301], [10.269, 0.332, 6.807], [8.254, 7.881, 8.628], [9.126, 3.073, 10.429], [8.756, 3.938, 8.063], [3.432, 5.638, 8.511], [9.342, 2.672, 8.894], [1.741, 2.518, 10.801], [9.629, 9.906, 16.423], [6.554, 1.344, 10.43], [2.865, 9.02, 11.292], [6.463, 3.863, 10.721], [6.952, 9.34, 14.449], [1.433, 6.208, 10.071], [0.407, 1.832, 6.762], [3.043, 1.366, 8.48], [9.001, 9.326, 8.611], [4.945, 4.82, 6.381], [0.233, 7.231, 5.712], [10.255, 6.629, 11.966], [9.237, 6.753, 6.15], [3.349, 8.05, 10.014], [8.638, 3.799, 6.436], [2.546, 6.866, 9.135], [3.883, 5.871, 6.956], [1.753, 7.31, 6.238], [1.325, 6.328, 11.686], [6.942, 1.102, 12.023], [2.436, 10.451, 10.539], [9.83, 2.774, 5.935], [2.514, 5.866, 6.06], [5.71, 3.415, 8.408], [3.155, 2.094, 12.849], [9.563, 5.452, 16.589], [7.04, 8.724, 6.234], [0.792, 2.909, 13.457], [9.264, 2.21, 16.061], [8.46, 1.379, 8.416], [5.705, 2.69, 9.905], [7.874, 10.285, 12.222], [4.424, 7.41, 6.98], [8.667, 6.653, 11.594], [5.634, 8.903, 5.43], [7.927, 3.646, 11.405], [1.901, 3.139, 12.331], [9.16, 6.843, 7.773], [8.917, 5.226, 5.723], [2.815, 1.499, 10.077], [8.252, 7.208, 10.102], [3.354, 1.25, 6.912], [6.888, 8.104, 7.756], [1.944, 4.865, 12.226], [7.098, 3.296, 6.139], [4.581, 2.198, 6.4], [8.854, 0.055, 7.566], [3.884, 0.536, 14.896], [5.595, 1.015, 12.939], [1.863, 7.658, 7.857], [8.271, 5.119, 11.909], [7.747, 2.453, 12.502], [4.021, 0.763, 13.234], [8.114, 7.74, 5.488], [9.098, 1.543, 24.555], [6.872, 5.23, 19.142], [8.089, 5.033, 20.931], [6.29, 1.54, 24.605], [9.099, 5.045, 24.553], [7.925, 8.772, 20.919], [1.36, 3.292, 22.794], [3.855, 8.541, 24.556], [5.197, 8.537, 20.682], [0.027, 4.753, 20.171], [1.402, 8.627, 19.264], [10.394, 10.29, 24.182], [5.52, 10.376, 18.954], [3.959, 3.264, 20.406], [3.85, 1.548, 24.551], [8.48, 4.858, 17.662], [7.727, 1.542, 23.082], [7.192, 1.546, 17.096], [3.891, 6.791, 22.596], [10.483, 8.54, 20.744], [9.105, 8.544, 24.556], [2.845, 7.126, 18.766], [5.305, 1.512, 20.958], [3.847, 5.045, 24.557], [6.288, 5.041, 24.607], [3.884, 3.299, 22.596], [3.054, 7.137, 16.527], [5.144, 6.792, 24.182], [6.719, 8.52, 19.172], [2.478, 5.043, 23.08], [9.262, 3.165, 20.446], [9.531, 6.651, 20.479], [4.172, 6.782, 20.404], [6.61, 3.292, 22.793], [10.396, 6.792, 24.178], [0.554, 4.864, 16.978], [7.933, 1.47, 20.983], [0.079, 10.297, 18.853], [6.101, 4.429, 17.349], [9.136, 3.291, 22.599], [1.651, 5.218, 18.873], [1.403, 1.459, 19.262], [7.726, 5.042, 23.082], [4.088, 10.252, 20.506], [9.138, 10.29, 22.598], [1.04, 5.043, 24.604], [4.358, 6.112, 15.3], [9.336, 10.273, 20.575], [1.039, 1.541, 24.609], [6.296, 8.544, 24.608], [6.613, 10.291, 22.79], [5.139, 3.292, 24.18], [8.081, 6.906, 19.177], [2.693, 8.554, 20.919], [6.614, 6.793, 22.796], [5.146, 10.29, 24.18], [1.363, 10.292, 22.794], [3.889, 10.289, 22.599], [0.38, 6.861, 18.925], [9.139, 6.794, 22.596], [6.157, 3.475, 15.141], [2.482, 8.543, 23.082], [2.476, 1.543, 23.083], [2.753, 1.513, 20.915], [2.734, 5.179, 20.744], [1.366, 6.794, 22.788], [3.965, 8.962, 16.45], [10.39, 3.291, 24.182], [2.301, 3.261, 19.063], [7.731, 8.542, 23.083], [1.046, 8.541, 24.605], [2.699, 10.326, 18.972], [9.194, 0.869, 17.464], [10.041, 2.291, 18.548], [2.501, 10.31, 16.143], [2.021, 7.809, 12.09], [0.086, 8.441, 15.448], [5.0, 2.594, 18.789], [8.061, 0.146, 18.934], [1.556, 7.181, 15.213], [5.257, 4.9, 20.443], [6.46, 1.546, 19.433], [7.554, 3.178, 19.248], [7.577, 3.456, 16.324], [6.931, 8.756, 17.285], [0.057, 1.539, 20.844], [1.393, 9.921, 14.778], [1.601, 1.292, 16.934], [3.684, 9.792, 12.523], [0.901, 3.065, 15.54], [3.149, 3.378, 15.481], [3.304, 5.199, 17.417], [5.571, 6.827, 18.882], [8.906, 4.581, 15.342], [9.541, 8.835, 13.942], [5.97, 10.08, 16.091], [1.502, 8.795, 17.09], [4.512, 4.434, 16.055]]}, "structure_after_r2SCAN": {"cell_angstrom": [10.5, 10.5, 30.0], "elements": "Si O Si O O O O O O Si O O Si O O O Si O O O Si O O O Si O O O O O Si O Si Si Si Si Si Si O O O O O Si Si O O O Si O O Si O Si Si O O Si O Si O O O O Si O O O O O Si O O Hf O O O O O O O O Hf Hf O Hf O O Hf O O O O O O O O O Hf Hf Hf Hf Hf Hf Hf O Hf O O O O O Hf Hf Hf Hf O O O Hf O O O Hf O O O Hf O O O O O Hf Hf O O O O Hf O Hf O O Ta O Ta O Ta O O O O Ta O Ta O O O O O Y O O O O O Y O Ta", "tags": "00101001100001000111111100000101000011100011011011010110011001000110111021122122111211212121211222121211122111121121221122221122221212211212122111111111111111111111111111", "positions_angstrom": [[4.132, 8.754, 6.092], [2.688, 8.373, 5.39], [7.869, 9.059, 13.125], [7.721, 10.191, 6.454], [7.73, 7.565, 12.529], [3.812, 10.216, 6.7], [1.936, 1.716, 6.211], [4.142, 2.376, 10.404], [9.335, 7.267, 15.976], [5.612, 3.394, 6.804], [0.353, 2.418, 8.301], [10.269, 0.332, 6.807], [8.254, 7.881, 8.628], [9.091, 3.053, 10.428], [8.756, 3.938, 8.063], [3.432, 5.638, 8.511], [9.342, 2.672, 8.894], [1.65, 2.591, 10.693], [9.39, 10.131, 16.128], [6.422, 1.358, 10.358], [2.794, 9.067, 11.257], [6.418, 3.869, 10.732], [6.824, 9.359, 14.266], [1.399, 6.23, 10.045], [0.407, 1.832, 6.762], [3.043, 1.366, 8.48], [9.001, 9.326, 8.611], [4.945, 4.82, 6.381], [0.233, 7.231, 5.712], [10.199, 6.636, 11.952], [9.237, 6.753, 6.15], [3.321, 8.076, 10.015], [8.638, 3.799, 6.436], [2.546, 6.866, 9.135], [3.883, 5.871, 6.956], [1.753, 7.31, 6.238], [1.268, 6.377, 11.652], [6.803, 1.102, 11.936], [2.37, 10.508, 10.521], [9.83, 2.774, 5.935], [2.514, 5.866, 6.06], [5.71, 3.415, 8.408], [3.005, 2.157, 12.754], [9.292, 5.692, 16.297], [7.04, 8.724, 6.234], [0.584, 2.975, 13.239], [8.955, 2.402, 15.754], [8.46, 1.379, 8.416], [5.627, 2.737, 9.892], [7.666, 10.238, 12.006], [4.424, 7.41, 6.98], [8.616, 6.617, 11.572], [5.634, 8.903, 5.43], [7.887, 3.617, 11.392], [1.781, 3.211, 12.216], [9.16, 6.843, 7.773], [8.917, 5.226, 5.723], [2.755, 1.556, 10.049], [8.227, 7.189, 10.089], [3.354, 1.25, 6.912], [6.888, 8.104, 7.756], [1.901, 4.922, 12.193], [7.098, 3.296, 6.139], [4.581, 2.198, 6.4], [8.854, 0.055, 7.566], [3.724, 0.723, 14.822], [5.472, 1.075, 12.898], [1.863, 7.658, 7.857], [8.25, 5.082, 11.905], [7.668, 2.398, 12.458], [3.879, 0.851, 13.157], [8.114, 7.74, 5.488], [8.743, 1.786, 24.245], [6.544, 5.458, 18.831], [7.755, 5.247, 20.622], [5.934, 1.783, 24.296], [8.744, 5.288, 24.243], [7.557, 9.046, 20.62], [1.004, 3.535, 22.484], [3.499, 8.784, 24.246], [4.832, 8.76, 20.388], [-0.3, 4.972, 19.878], [1.058, 8.845, 18.985], [10.038, 10.533, 23.872], [5.217, 10.604, 18.676], [3.63, 3.491, 20.102], [3.494, 1.791, 24.241], [8.175, 5.124, 17.35], [7.371, 1.785, 22.772], [6.896, 1.778, 16.785], [3.535, 7.034, 22.287], [10.112, 8.764, 20.442], [8.75, 8.786, 24.246], [2.523, 7.332, 18.5], [4.962, 1.762, 20.661], [3.491, 5.288, 24.247], [5.933, 5.284, 24.297], [3.529, 3.542, 22.286], [2.842, 7.354, 16.299], [4.788, 7.035, 23.872], [6.386, 8.736, 18.902], [2.122, 5.286, 22.77], [8.931, 3.393, 20.131], [9.206, 6.854, 20.187], [3.846, 6.992, 20.11], [6.254, 3.535, 22.483], [10.041, 7.035, 23.868], [0.267, 5.093, 16.725], [7.572, 1.72, 20.678], [-0.225, 10.527, 18.574], [5.808, 4.641, 17.048], [8.78, 3.534, 22.289], [1.337, 5.443, 18.578], [1.082, 1.698, 18.955], [7.371, 5.285, 22.772], [3.76, 10.489, 20.194], [8.783, 10.533, 22.288], [0.684, 5.286, 24.294], [4.106, 6.351, 15.041], [9.001, 10.513, 20.273], [0.684, 1.784, 24.3], [5.94, 8.786, 24.298], [6.257, 10.534, 22.48], [4.783, 3.535, 23.87], [7.751, 7.13, 18.912], [2.334, 8.833, 20.614], [6.259, 7.036, 22.486], [4.791, 10.533, 23.87], [1.007, 10.535, 22.484], [3.534, 10.532, 22.289], [0.063, 7.081, 18.655], [8.784, 7.036, 22.286], [5.906, 3.756, 14.823], [2.126, 8.786, 22.772], [2.12, 1.786, 22.773], [2.41, 1.72, 20.598], [2.406, 5.409, 20.464], [1.01, 7.037, 22.478], [3.766, 9.148, 16.305], [10.034, 3.534, 23.872], [1.969, 3.497, 18.786], [7.375, 8.785, 22.773], [0.69, 8.784, 24.295], [2.415, 10.561, 18.599], [8.896, 1.084, 17.162], [9.723, 2.53, 18.241], [2.304, 10.538, 16.062], [1.926, 7.873, 12.04], [-0.089, 8.661, 15.195], [4.657, 2.826, 18.484], [7.754, 0.429, 18.64], [1.346, 7.375, 14.986], [4.928, 5.123, 20.135], [6.134, 1.783, 19.134], [7.234, 3.411, 18.918], [7.304, 3.688, 16.026], [6.723, 8.996, 17.053], [-0.29, 1.776, 20.542], [1.253, 10.151, 14.644], [1.319, 1.557, 16.708], [3.587, 9.846, 12.508], [0.597, 3.268, 15.288], [2.845, 3.626, 15.193], [3.056, 5.408, 17.16], [5.238, 7.05, 18.576], [8.699, 4.776, 15.059], [9.439, 9.026, 13.647], [5.766, 10.244, 15.776], [1.251, 8.99, 16.859], [4.232, 4.656, 15.751]]}, "run_times": ["melt and quench of 2 cells with the learned potential PET-MAD, 64 runs (170 atoms): 2,291 to 6,774 s each on 4 vCPUs (AMD EPYC, Intel Xeon).", "r²SCAN relaxation, 128 runs (170 atoms): 118 to 1,296 s each on 16 vCPUs (AMD EPYC, Intel Xeon).", "HSE06 single point, 4 runs (170 atoms): 442 to 1,157 s each on 16 vCPUs (AMD EPYC)."]}